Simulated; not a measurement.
{"formula": "RuIrGaAl", "space_group": "F-43m", "property": "Bader charges", "method": {"name": "r²SCAN, with Bader's analysis of the density", "program": "our DFT code", "known_error": "In our tests on over 100 crystals, our DFT code's and VASP's mean charges of an element differed by 0.01 e in the median, and by about 0.3 e at most, in perchlorates, where our DFT code's match a calculation with all the electrons."}, "notes": ["A Bader charge is not an oxidation state: in a salt it's usually smaller, and in an alloy it also counts how the atoms share the space.", "Our own script averages the atoms' charges, and gives any maximum of the density on a bond between two like atoms of a non-metal or metalloid to those atoms.", "Electrons between the atoms, as in an electride, count as an atom's unless the density has a maximum there.", "The values leave out spin–orbit coupling."], "values": {"mean_charges_e": {"Ru": -1.03, "Ir": -1.89, "Ga": 0.74, "Al": 2.19}, "mean_basin_volumes_Å3": {"Ru": 17.8, "Ir": 21.3, "Ga": 10.1, "Al": 4.5}}, "structure": {"cell": {"a": 5.989}, "sites": [["Ru", "4a", 0, 0, 0], ["Ir", "4b", 0.5, 0.5, 0.5], ["Ga", "4c", 0.25, 0.25, 0.25], ["Al", "4d", 0.75, 0.75, 0.75]], "relaxed_in": "r²SCAN", "starting_structure": "a calculated one from the Alexandria database"}, "ground_state": {"method": "r²SCAN", "program": "our DFT code", "energy_above_hull_meV_per_atom": 9, "magnetic_order": "none"}, "run_times": {"this_property": ["Our DFT code, r²SCAN single point with Bader charges (4 atoms, 16×16×16 k-mesh): 12 s on 4 vCPUs (AMD EPYC)."]}}